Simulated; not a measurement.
{"formula": "Sr3CdPdO6", "space_group": "R-3c", "property": "orbital make-up of the electronic states", "method": {"name": "r²SCAN, with Löwdin's projections of the states", "program": "our DFT code", "known_error": "In our tests on 61 crystals, our DFT code and VASP agreed within 0.05 eV on a centre and 1 point on a share nine times in ten, but another choice of orbitals often changes a share by 10 to 60% of itself, and typically moves a centre by 0.1 eV, or by 0.3 for an early metal's d and 0.7 for a metal's p."}, "notes": ["Our DFT code projects the states on free atoms' orbitals, made orthogonal by Löwdin's method, and our own script averages over energy, so counts and shares are approximate.", "A shell's centre is the mean energy of the middle 80% of its filled states, over all its element's atoms, and its marks are the means around their 10% and 90% points. Its count includes its share of the bonds, so a formally empty shell has one too.", "What a shell has below the lowest energy that is counted, as in the 2s bands of N, O and F, is left out, so its count can be short.", "In our tests against measurement (in arXiv:1505.05245 and arXiv:2007.11150), r²SCAN put the d states of Zn and Cd 1.6 to 3.2 eV too high.", "Energies are from the valence-band top, and states are counted down to −12 eV, or −17 for Cd 4d. A shell may have gaps between its marks, so its centre is a mean and needn't be a level. Weight in a distant band can pull a mark far out, and the centre too.", "The shares of the highest filled and the lowest empty state are means over any states that are degenerate with them. Those within 0.3 eV can differ, since a flatter band nearby can outweigh that state.", "The rest of the states lies in shells that aren't named, such as most elements' outer s, or in no orbital, as between the atoms. Most metals' empty p shells aren't projected on, so their neighbours' counts and shares take in part of that weight.", "The empty d shell of Sr is projected on for the shares, and not for the counts.", "The d shell of Sr is wide enough to take in part of the neighbours' states, so its weight in the filled states can be too high.", "The remaining notes are on the crystal's structure and ground state.", "The gap of an oxide of Zn, Cd, In or tetravalent Sn in r²SCAN is often half the real one."], "values": {"filled_shells": {"Cd 4d": {"electrons_per_atom": 9.9, "centre_eV": -6.97, "lower_mark_eV": -7.1, "upper_mark_eV": -5.7}, "Pd 4d": {"electrons_per_atom": 7.9, "centre_eV": -3.72, "lower_mark_eV": -5.1, "upper_mark_eV": -0.5}, "O 2p": {"electrons_per_atom": 5.2, "centre_eV": -2.05, "lower_mark_eV": -4.6, "upper_mark_eV": -0.6}}, "shares_within_0.3_eV_of_the_valence_band_top_percent": {"O 2p": 68, "Pd 4d": 24, "Cd 4d": 3, "Sr 4d": 2, "the rest": 3}, "shares_within_0.3_eV_of_the_conduction_band_bottom_percent": {"O 2p": 47, "Pd 4d": 40, "Sr 4d": 5, "the rest": 8}, "shares_of_the_highest_filled_state_percent": {"O 2p": 70, "Pd 4d": 23, "Cd 4d": 3, "Sr 4d": 2, "the rest": 2}, "shares_of_the_lowest_empty_state_percent": {"O 2p": 44, "Pd 4d": 42, "Sr 4d": 7, "the rest": 8}}, "structure": {"cell": {"a": 9.637, "c": 11.576}, "sites": [["Sr", "18e", 0.3649, 0, 0.25], ["Cd", "6a", 0, 0, 0.25], ["Pd", "6b", 0, 0, 0], ["O", "36f", 0.0227, 0.1788, 0.395]], "relaxed_in": "r²SCAN", "starting_structure": "a guess, made by putting other elements into another crystal's structure, and relaxing or resizing it with learned potentials"}, "ground_state": {"method": "r²SCAN", "program": "our DFT code", "energy_above_hull_meV_per_atom": 0, "magnetic_order": "none"}, "run_times": {"this_property": ["Our DFT code, r²SCAN single point with density of states, 2 runs (22 atoms, 4×4×4 k-mesh, 8×8×8 k-mesh for the density of states): 31 to 36 s each on 16 vCPUs (Intel Xeon).", "Of these, the runs added for the analysis of the shells (methods run: r²SCAN) used 8.3 vCPU-minutes.", "Of these, the runs added for the analysis of the band edges (methods run: r²SCAN) used 9.6 vCPU-minutes.", "A calculation may also rest on runs that weren't added for it."]}}